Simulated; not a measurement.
{"molecule": "CuCl(N2)", "what": "The cross section and rate for the ionisation of chloro(dinitrogen)copper by electrons, with its polarisability, in the gas", "formula": "ClCuN2", "ligands": {"N2": "dinitrogen"}, "about": "Each species is calculated as one molecule in vacuum, in its lowest form found. Molecules are chosen to fill series, and some have never been made.", "series": ["The ions of MCl(N2), in the gas", "The ions of Cu(N2)X, in the gas", "The ions of CuClL (L neutral), in the gas"], "method": {"structure": "The lowest form found of the neutral, a singlet, from starts that the learned potential OrbMol-v2 proposed. It was relaxed in ωB97X-D3(BJ), in PySCF.", "cross_section": "The binary-encounter-Bethe (BEB) model of Kim and Rudd (Phys. Rev. A 50, 3954), a formula with no fitted constant, on the binding and kinetic energies of Hartree–Fock orbitals from PySCF 2.15.1. Those are in def2-TZVP. The level with the largest share (88%) of the orbital that ωB97X-D3(BJ)'s ion lacks is moved to ωB97M-V's vertical ionisation energy, as is any that lies above that, and the others keep Hartree–Fock's energies, which are often too deep. The rates depend strongly on those levels, so they're rougher than the peak. It's the total over all the ions that a collision gives, but leaves out excitation followed by autoionisation. Orbitals of like energies are listed together. Atoms beyond Ne have that basis uncontracted, and SBKJC core potentials, after Huo and Kim (Chem. Phys. Lett. 319, 576). Ionisation from those cores is left out.", "on_G₀W₀'s_levels": "The same sum, on ωB97X-D3(BJ)'s orbitals in that basis, with their binding energies from PySCF's G₀W₀ (density-fitted, by analytic continuation), and with no level moved. Each estimates a band of the photoelectron spectrum, without spin–orbit coupling, though beyond about 20 eV a real band often breaks up into satellites. Levels that DFT puts deeper than 40 eV only keep DFT's energies, and are marked so. A level's make-up is Löwdin's, in the free atoms' orbitals.", "dipole_and_polarisability": "ωB97M-V without its VV10 term, in PySCF, with all electrons in x2c-TZVPPall and diffuse functions. The polarisability is the electronic part alone, from the dipole in small static fields."}, "checks_against_measurements": ["On 1 measured peak cross section of a transition metal's compound, BEB on Hartree–Fock's levels is off by 0.30 Å² (2.0%), but that is too few to judge. BEB on G₀W₀'s levels is off by 9.7%.", "The rates, and the cross sections away from the peak, aren't checked.", "On 23 measured first photoelectron bands of transition metals' compounds (mostly closed shells), G₀W₀ is off by a mean of 0.25 eV (2.6%) and at most 0.7 eV, which passes the limit of 5% that was set beforehand. Their deeper levels aren't checked.", "On 16 measured polarisabilities (of hydrides, halides, three metallocenes and OsO4), ωB97M-V is off by a mean of 0.31 Å³ (3.6%), which passes the limit of 6% that was set beforehand, as do its trends. It had no case like this one, so this counts as unchecked."], "vertical_ionisation_energy_eV": {"ωB97M-V": 9.89, "PBE0-D3(BJ)": 9.83, "r²SCAN-D4": 9.84, "B2GP-PLYP-D3(BJ)": 9.98, "CCSD(T)": 10.01}, "Hartree–Fock_orbitals_[binding_eV,kinetic_eV,electrons]": [[10.4, 37.0, 4, "moved to the ionisation energy"], [11.0, 64.4, 2], [14.0, 187.7, 2], [14.7, 245.8, 8], [19.2, 49.3, 4], [20.2, 60.7, 2], [24.5, 63.8, 2], [27.0, 16.8, 2], [42.4, 70.0, 2], [93.2, 137.3, 6], [141.9, 72.1, 2], [429.1, 602.1, 4]], "BEB_cross_section_Å²": {"10 eV": 0.0266, "12 eV": 0.6, "15 eV": 1.54, "20 eV": 3.07, "30 eV": 5.54, "50 eV": 7.92, "70 eV": 8.68, "100 eV": 8.81, "200 eV": 7.65, "500 eV": 4.99, "1000 eV": 3.2}, "its_peak": {"eV": 89, "Å²": 8.83}, "BEB_rate_coefficient_for_Maxwellian_electrons_m³_per_s": {"kT = 2 eV": {"value": 2.7e-16, "with_the_methods'_highest_and_lowest_ionisation_energies": [2.6e-16, 2.8e-16]}, "kT = 3 eV": {"value": 2e-15, "with_the_methods'_highest_and_lowest_ionisation_energies": [1.9e-15, 2.1e-15]}, "kT = 5 eV": {"value": 1.2e-14, "with_the_methods'_highest_and_lowest_ionisation_energies": [1.2e-14, 1.2e-14]}, "kT = 10 eV": {"value": 5.8e-14, "with_the_methods'_highest_and_lowest_ionisation_energies": [5.7e-14, 5.9e-14]}}, "on_G₀W₀'s_levels": {"G₀W₀_levels_[binding_eV,kinetic_eV,electrons,make-up]": [[9.9, 65.5, 4, "83% Cl 3p"], [10.2, 124.9, 2, "40% Cu 3d, 40% Cl 3p"], [11.2, 261.4, 4, "100% Cu 3d"], [11.7, 207.6, 4, "82% Cu 3d"], [12.0, 126.9, 2, "49% Cl 3p, 44% Cu 3d"], [17.9, 60.3, 2, "59% N 2p, 33% N 2s"], [18.5, 48.9, 4, "95% N 2p"], [21.8, 64.0, 2, "47% N 2s, 46% N 2p"], [23.1, 16.9, 2, "91% Cl 3s"], [36.7, 71.2, 2, "68% N 2s, 28% N 2p"], [80.1, 137.1, 6, "100% Cu 3p", "DFT's"], [123.9, 72.0, 2, "99% Cu 3s", "DFT's"], [397.1, 601.3, 4, "100% N 1s", "DFT's"]], "BEB_cross_section_Å²": {"10 eV": 0.00948, "12 eV": 0.478, "15 eV": 1.47, "20 eV": 2.97, "30 eV": 5.61, "50 eV": 8.26, "70 eV": 9.22, "100 eV": 9.54, "200 eV": 8.55, "500 eV": 5.71, "1000 eV": 3.68}, "its_peak": {"eV": 100, "Å²": 9.54}, "BEB_rate_coefficient_for_Maxwellian_electrons_m³_per_s": {"kT = 2 eV": 2.4e-16, "kT = 3 eV": 1.9e-15, "kT = 5 eV": 1.1e-14, "kT = 10 eV": 5.9e-14}, "agreement": "Its first level, at 9.94 eV, is within 1% of ωB97M-V's vertical ionisation energy without its spin–orbit shift. Its peak is 8% above that on Hartree–Fock's levels, and its rate at kT = 3 eV is 8% below theirs."}, "in_ωB97M-V": {"dipole_moment_D": 5.76, "mean_polarisability_Å³": 7.77}, "atoms_in_ωB97X-D3(BJ)_Å": "Cu 0.000 0.000 0.000; Cl -1.645 0.609 1.116; N 1.482 -0.541 -1.000; N 2.349 -0.856 -1.584", "run_times": ["ωB97X-D3(BJ) relaxations of a neutral species, with its vibrations, and its single points in four functionals and with spin–orbit coupling, and its ions at that structure, its Hartree–Fock orbitals and its dipole in small fields, in PySCF (4 atoms): 240 s on 4 vCPUs (AMD EPYC).", "ωB97X-D3(BJ) single points of a neutral and its cation, with the neutral's Hartree–Fock orbitals and G0W0 levels, in PySCF (4 atoms): 29 s on 4 vCPUs (Intel Xeon)."]}